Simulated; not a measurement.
{"formula": "BaEuAg2As2", "space_group": "P-3m1", "property": "relaxed structure and formation energy", "method": {"name": "r²SCAN+rVV10", "program": "dft"}, "notes": ["A learned potential took the relaxation's first steps, and DFT finished it. No distortion of lower symmetry was looked for, except any that an order of spins or orbitals brings, so the crystal may be unstable against one.", "The hull is built from a list of measured and predicted phases of these elements, in the same method. Most of those were relaxed by a learned potential and then loosely by DFT, which in a few left the potential's cell as it was.", "In our tests the cohesive energies of 22 transition metals missed by 0.4 eV per atom on average, and a compound carries its elements' errors in proportion.", "The states at the Fermi level are averaged over about 0.1 eV.", "Our list of phases has no other structure of this formula, so none was compared.", "r²SCAN can make the volume of a compound of divalent Eu 5% too small."], "caution": "Some of these results are doubtful; see the notes after them.", "structure": {"cell": {"a": 4.554, "c": 8.404}, "sites": [["Ba", "1a", 0, 0, 0], ["Eu", "1b", 0, 0, 0.5], ["Ag", "2d", "1/3", "2/3", 0.2755], ["As", "2d", "1/3", "2/3", 0.7328]], "relaxed_in": "r²SCAN+rVV10", "before_relaxation": {"source": "a calculated one from the Open Quantum Materials Database", "space_group": "P-3m1", "cell": {"a": 4.592, "c": 8.418}, "sites": [["Ba", "1a", 0, 0, 0], ["Eu", "1b", 0, 0, 0.5], ["Ag", "2d", "1/3", "2/3", 0.2815], ["As", "2d", "1/3", "2/3", 0.7292]]}}, "values": {"formation_energy_eV_per_atom": -0.935, "energy_above_hull_meV_per_atom": 0, "cohesive_energy_eV_per_atom": 3.78, "band_gap_eV": 0.0, "states_at_fermi_level_per_eV_per_atom": 0.08, "unenhanced_sommerfeld_coefficient_mJ_per_K2_per_mol_of_atoms": 0.18, "density_g_per_cm3": 7.2, "volume_Å3_per_atom": 25.16, "magnetic_order": "ferromagnetic", "kind_of_order_is_decided_in_this_method": false, "net_moment_μB_per_formula_unit": 7.0, "dimensions_of_bonding": 3, "is_polar": false, "nearest_neighbours_Å": {"Ag–As": 2.63, "Eu–Ag": 3.24, "Ba–As": 3.46}, "neighbours": {"Ba": "6 As at 3.46 Å [BaAs₆ octahedron, angles 82 to 98°]", "Eu": "6 Ag at 3.24 Å and 6 As at 3.28 Å [EuAs₆ octahedron]", "Ag": "3 As at 2.63 Å and 3 Eu at 3.24 Å [AgAs₃ trigonal plane]", "As": "3 Ag at 2.63 Å, 3 Eu at 3.28 Å and 3 Ba at 3.46 Å"}, "shortest_distances_of_other_pairs_Å": {"Ba–Ag": 3.5}, "lowest_mixture_of_other_formulas": [{"formula": "BaAgAs", "space_group": "P6_3/mmc", "share_of_atoms": 0.5, "formation_energy_eV_per_atom": -0.948, "structure_is_from": "the Materials Project"}, {"formula": "EuAgAs", "space_group": "P6_3/mmc", "share_of_atoms": 0.5, "formation_energy_eV_per_atom": -0.923, "structure_is_from": "the Materials Project"}], "energy_above_that_mixture_meV_per_atom": 0}, "notes_on_the_results": {"notes": ["Through its 6 As, Ba shares faces with 2 Eu, edges with 6 Ba and 6 Ag, and corners with 12 Eu and 6 Ag. Through its 6 As, Eu shares faces with 2 Ba, edges with 6 Eu and 6 Ag, and corners with 12 Ba and 6 Ag. Through its 3 As, Ag shares edges with 3 Ba and 3 Eu, and corners with 3 Ba, 3 Eu and 6 Ag (Ag–As–Ag 120°).", "The formation energy is relative to bcc Ba, distorted bcc Eu (antiferromagnetic in r²SCAN+rVV10), fcc Ag and grey As.", "The magnetic order is undecided, since the lowest states are too close to rank with confidence.", "It has no gap, as the valence and conduction bands overlap, by at least 0.33 eV. r²SCAN puts europium's filled 4f states too high, which often closes a gap, and then makes its magnetic order unreliable. In that functional the crystal's electrons nearly fill whole bands, so the real one may well be a semiconductor.", "r²SCAN+rVV10 can choose the wrong magnetic order in a metal."], "on_the_method": {"known_error": "On compounds with a large volume per atom in our tests, it missed measured formation enthalpies by 0.06 eV per atom and volumes by 1.7% on average. Its competing phases and elements may have used any of our builds. Put on one zero, their energies agreed within 0.13 meV per atom in nine of ten, but about one magnetic run in fifty ended in another state."}}, "run_times": {"relaxation_and_ground_state": ["The learned potential PET-OMat, first guess at the structure, which DFT may not use (6 atoms): 10 s on 4 vCPUs (AMD EPYC).", "r²SCAN+rVV10 single point, 4 runs (6 atoms, spin-polarised): from 9 s (75 k-points) to 25 s (8×8×8 k-mesh, light settings) on 4 vCPUs (Intel Xeon), summing to 70 s.", "r²SCAN+rVV10 single point, 6 runs (spin-polarised): from 11 s (6 atoms, 726 k-points) to 67 s (24 atoms, 128 k-points, light settings) on 16 vCPUs (Intel Xeon), summing to 2.6 min.", "r²SCAN+rVV10 relaxation (6 atoms, 288 k-points, spin-polarised, 4 steps): 11 s on 16 vCPUs (Intel Xeon).", "r²SCAN+rVV10 single point with band energies, 3 runs (6 atoms, 726 k-points, spin-polarised): from 15 s (bands at 11 k-points) to 33 s (bands at 208 k-points) on 16 vCPUs (Intel Xeon), summing to 76 s.", "Together these used 71 vCPU-minutes."]}}